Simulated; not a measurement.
{"formula": "AgCd2GaSe4", "space_group": "Pmn2_1", "property": "effective masses", "method": {"name": "r²SCAN+rVV10 without spin–orbit coupling or phonons, as the bare bands' conductivity masses, averaged over each edge's carriers at 300 K", "program": "The DFT code and BoltzTraP2 26.3.1", "known_error": "In our tests against HSE06 with spin–orbit coupling, r²SCAN's mean masses were 8% off for the electrons of 12 semiconductors and 13% off for the holes of nine, which were mostly too light."}, "notes": ["A carrier's mass is the harmonic mean over directions.", "The distance to the next band is the least at one k-point, among the states within 0.1 eV of the edge.", "The remaining notes are on the crystal's structure and ground state.", "r²SCAN+rVV10 puts Cu's and Ag's filled d levels too high, so such a compound's gap is typically 0.6 to 1.1 eV too narrow, and can close."], "values": {"electron_mass_mₑ": 0.11, "electron_masses_by_direction_mₑ": {"along c": 0.1, "along b": 0.11, "along a": 0.11}, "electron_density_of_states_mass_mₑ": 0.1, "effective_density_of_conduction_states_at_300_K_per_cm3": 8.2e+17, "conduction_bottom_at": "Γ", "distance_to_the_next_conduction_band_eV": 1.35, "hole_mass_mₑ": 0.81, "hole_masses_by_direction_mₑ": {"along b": 0.4, "along a": 1.6, "along c": 1.7}, "hole_density_of_states_mass_mₑ": 1.1, "effective_density_of_valence_states_at_300_K_per_cm3": 2.9e+19, "valence_top_at": "Γ", "distance_to_the_next_valence_band_eV": 0.01}, "structure": {"cell": {"a": 8.481, "b": 7.217, "c": 6.912}, "sites": [["Ag", "2a", 0, 0.1579, 0], ["Cd", "4b", 0.2466, 0.3252, 0.495], ["Ga", "2a", 0, 0.8228, 0.4997], ["Se", "2a", 0, 0.1367, 0.6183], ["Se", "2a", 0, 0.822, 0.1513], ["Se", "4b", 0.2369, 0.6744, 0.6128]], "relaxed_in": "r²SCAN+rVV10", "starting_structure": "a calculated one from the Open Quantum Materials Database"}, "ground_state": {"method": "r²SCAN+rVV10", "program": "dft", "energy_above_hull_meV_per_atom": 2, "magnetic_order": "none"}, "run_times": {"this_property": ["r²SCAN+rVV10 single point with band energies, 6 runs (16 atoms, 72 k-points): from 26 s (bands at 30 k-points) to 80 s (bands at 320 k-points) on 16 vCPUs (AMD EPYC), summing to 5.4 min.", "BoltzTraP2, band interpolation and Boltzmann transport (16 atoms, 5 bands, 386 irreducible k-points): 13 s on 4 vCPUs (AMD EPYC).", "Together these used 87 vCPU-minutes."]}}